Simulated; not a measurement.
{"formula": "MoO3", "space_group": "Pm-3m", "property": "elastic stiffness", "method": {"name": "r²SCAN, from the stresses under strains of about 1% with the atoms relaxed, at 0 K", "program": "dft", "known_error": "In our tests of r²SCAN on semiconductors and insulators without moments, the bulk modulus was typically 6% from the measured one (167 crystals), and the shear modulus 4%, mostly too high (57). The strained cells have tetrahedra with Blöchl's correction."}, "notes": ["The constants are the independent ones, in Voigt's notation.", "The first three moduli are a polycrystal's, as Hill's means of Reuss's and Voigt's bounds, and they give the sound speeds and the Debye temperature. The hydrostatic bulk modulus is a single crystal's, in the limit of zero pressure. The minimum conductivity is Cahill's estimate of what vibrations alone would carry in the same solid fully disordered, at high temperature, and isn't the crystal's.", "An elastically stable crystal can still have unstable vibrations."], "caution": "Some of these results are doubtful; see the notes after them.", "structure": {"cell": {"a": 3.79}, "sites": [["Mo", "1a", 0, 0, 0], ["O", "3d", 0.5, 0, 0]], "relaxed_in": "r²SCAN", "starting_structure": "a calculated one from the Alexandria database"}, "values": {"bulk_modulus_GPa": 232, "shear_modulus_GPa": 124, "young_modulus_GPa": 316, "poisson_ratio": 0.27, "elastically_stable": true, "elastic_constants_GPa": {"C11": 594, "C12": 50.6, "C44": 68.7}, "density_g_per_cm3": 4.39, "hydrostatic_bulk_modulus_GPa": 232, "bulk_modulus_bounds_GPa": [232, 232], "shear_modulus_bounds_GPa": [98.1, 150], "universal_anisotropy_index": 2.6, "bulk_over_shear_modulus": 1.87, "young_moduli_along_x_y_z_GPa": [586, 586, 586], "linear_compressibilities_along_x_y_z_per_TPa": [1.44, 1.44, 1.44], "longitudinal_sound_speed_km_per_s": 9.51, "transverse_sound_speed_km_per_s": 5.31, "mean_sound_speed_km_per_s": 5.91, "debye_temperature_K": 737, "minimum_lattice_thermal_conductivity_W_per_m_K": 2.0}, "measured": ["Measured on MoO3 (Pnma): Debye temperature 340 K (calorimetric, specific heat).", "Measured on MoO3 (orthorhombic, Pnma): density 4.692 g/cm³.", "Measured on MoO3 (Pnma): density 4.696 g/cm³ (299 K)."], "ground_state": {"method": "r²SCAN", "program": "dft", "energy_above_hull_meV_per_atom": 116, "magnetic_order": "none"}, "notes_on_the_results": {"notes": ["The crystal is so anisotropic that its polycrystal's shear modulus, and what follows from that, is only a rough guide.", "The remaining notes are on the crystal's structure and ground state.", "The crystal lies 116 meV per atom above another structure of this formula, one from the Materials Project in space group P2_1/c.", "Another structure of this formula, a measured one (COD 9014987) in space group Pnma, lies 89 meV per atom below the crystal.", "In r²SCAN, a gap as narrow as this crystal's is often half the real one, or less."]}, "run_times": {"this_property": ["r²SCAN relaxation in a fixed cell for the elastic constants, 2 runs (4 atoms, 19×19×19 k-mesh, 1 step): 14 to 20 s each on 16 vCPUs (Intel Xeon)."]}}